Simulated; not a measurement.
{"formula": "InSbO4", "space_group": "Cmmm", "property": "Mössbauer parameters", "of": {"nucleus": "121Sb"}, "method": {"name": "r²SCAN", "program": "dft", "known_error": "In our tests its isomer shifts missed 16 measured ones by 0.5 mm/s on average, and its quadrupole couplings missed 83 measured ones of various elements, three of them Sb's, by 10% in the median."}, "notes": ["The parameters are for atoms at rest. Velocities are for the γ ray of 37.13 keV. The coupling is eQVzz, for the ground level's tabulated quadrupole moment Q of −543 mb (Stone, IAEA, INDC(NDS)-0833, 2021).", "The isomer shift is against InSb, from the density at the nucleus by a straight line that is fitted to the measured shifts of 16 sites. In our tests that line put InSb itself at +0.47 mm/s, and not at zero. How well it ranks similar crystals hasn't been tested.", "Spin–orbit coupling is left out, which can move the gradients at and beside In and Sb. In our tests it moved some heavy elements' by next to nothing, and Bi's in Bi₂Se₃ by over half.", "Where the asymmetry is near 1, the signs and Vzz's axis say little.", "The remaining notes are on the crystal's structure and ground state.", "The gap of an oxide of Zn, Cd, In or tetravalent Sn in r²SCAN is often half the real one."], "values": {"sites": {"Sb": {"isomer_shift_mm_per_s": 7.98, "quadrupole_coupling_mm_per_s": -5.67, "Vzz_1e21_V_per_m2": 12.9, "asymmetry": 0.93, "Vzz_axis": "along b"}}}, "structure": {"cell": {"a": 6.657, "b": 6.964, "c": 3.187}, "sites": [["In", "2a", 0, 0, 0], ["Sb", "2c", 0.5, 0, 0.5], ["O", "4h", 0.2083, 0, 0.5], ["O", "4i", 0, 0.3173, 0]], "relaxed_in": "r²SCAN", "starting_structure": "a calculated one from the Open Quantum Materials Database"}, "ground_state": {"method": "r²SCAN", "program": "dft", "energy_above_hull_meV_per_atom": 24, "magnetic_order": "none"}, "notes_on_the_results": {"notes": ["By Löwdin's projections, Sb's valence shell holds 0.99 s and 1.73 p electrons, of which the p orbital along the axis of Vzz holds 0.56 electrons, and the two across it 0.58 each on average. These counts move charge from anions to cations, so they compare only between sites with like neighbours, and to about 0.03 electron. In our tests an imbalance of under 0.2 electron followed the gradient poorly. In a few test crystals an s electron was worth about −19 mm/s of shift, and a p electron +1.", "The remaining notes are on the crystal's structure and ground state.", "The crystal lies 24 meV per atom above another structure of this formula, one from Alexandria in space group P2_1/c."]}, "run_times": {"this_property": ["r²SCAN single point with electric field gradients (6 atoms, 512 k-points): 8 s on 4 vCPUs (AMD EPYC).", "r²SCAN single point (6 atoms, 512 k-points): 4 s on 4 vCPUs (AMD EPYC).", "Together these used 48 vCPU-seconds."]}}